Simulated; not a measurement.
{"formula": "Sr2DyNbO6", "space_group": "P2_1/c", "property": "point defect", "of": {"defect": "Li on Sr's site"}, "method": {"name": "DD-RSH-CAM supercell at one k-point, with the atoms held where r²SCAN left them after a search in PBEsol, and corrected for its size", "program": "VASP 6.6.1, with our DFT code for the band gap and the permittivities, and pydefect 0.10.1 for the correction", "known_error": "Four deep acceptors' levels were 0.4 to 1.2 eV deeper than measured."}, "notes": ["Charges from +1 to −1 were calculated, in a supercell of 80 atoms whose images lie 11.6 Å apart. There, at one mean-value k-point, away from Γ, VASP relaxed nine defect structures with PBEsol, and then, with r²SCAN, the best at each charge that the defect held. A relaxation stops, often at its first step in the second functional, once it is predicted to gain under 4 meV more in the first or 8 meV in the second, and that gain is counted. One that runs out of steps may have up to 50 meV left. The size correction (after Kumagai and Oba) uses a static permittivity of 29 to 35 by axis.", "This Li has no valence electron left to give once the defect's charge is −1, so at +1 the further holes are on the host's atoms. Only the nearest neighbours are listed, so longer bonds may be left out.", "The remaining notes are on the crystal's structure and ground state.", "Dy is calculated as trivalent, with its 4f electrons held in the core, so their moment and levels are left out. Its PAW file is pslibrary's, regenerated with an added f projector that was set by agreement with VASP.", "The gap in r²SCAN is usually too narrow, but the 4f levels that are left out, above all Pr's and Tb's, can really lie inside a wide gap, and make the real one narrower still."], "caution": "Some of these results are doubtful; see the notes after them.", "structure": {"cell": {"a": 5.806, "b": 5.887, "c": 10.067, "beta": 125.01}, "sites": [["Sr", "4e", 0.2583, 0.0375, 0.7496], ["Dy", "2a", 0, 0, 0], ["Nb", "2d", 0.5, 0, 0.5], ["O", "4e", 0.1837, 0.0243, 0.2654], ["O", "4e", 0.2676, 0.6968, 0.0416], ["O", "4e", 0.351, 0.2253, 0.0453]], "relaxed_in": "r²SCAN", "starting_structure": "a calculated one from the Open Quantum Materials Database"}, "values": {"host_band_gap_eV": 6.16, "stable_charges": [1, -1], "transition_levels": [{"charges": "+1/-1", "above_valence_band_eV": 1.86, "below_conduction_band_eV": 4.3}]}, "ground_state": {"method": "r²SCAN", "program": "our DFT code", "energy_above_hull_meV_per_atom": 0, "magnetic_order_without_4f_moments": "none"}, "notes_on_the_results": {"notes": ["VASP then ran DD-RSH-CAM on three of the defect's structures and on the perfect cell, with the atoms held. Those are the states that were stable in r²SCAN or might become so, and the hybrid hasn't tested any other charge. The valence-band top is the perfect cell's highest level, moved by r²SCAN's step from its k-point to the true top, and the gap of 6.2 eV is DD-RSH-CAM's by our DFT code. The 4f electrons of Dy are held in the core, so any band edge, level or trapping that they would bring is left out. DD-RSH-CAM's share of exact exchange falls from 100% at short range to 24% at long range, which is the inverse of the crystal's electronic permittivity, and is half way between at 0.3 Å. Where a band edge is made of d levels whose shell isn't full, DD-RSH-CAM's gap can be far too wide: by 1 to 3 eV in the monoxides from MnO to NiO (Liu et al., 2020, J. Phys.: Condens. Matter 32, 015502). In our tests it is 0.7 eV too wide in TiO₂, whose shell is empty, and in LiCoO₂, whose cobalt has no moment, it is 6.5 eV where HSE06 gives 4.2.", "As the Fermi level rises through the gap, the defect's charge goes from +1 to −1. (+1/−1) lies 1.86 eV above the valence-band top and 4.30 eV below the conduction-band bottom. It takes more than one electron at once (negative U), and there the charge 0 lies 0.14 eV higher.", "Counting from the valence-band top, the study from r²SCAN's energies, in HSE06's gap of 4.9 eV, has (+1/0) unsettled at 0.68 eV; (0/−1) at 1.03 eV. That puts (0/−1) 3.84 eV below HSE06's conduction-band bottom. That study's energy at a charge of 0 isn't plain r²SCAN's, whose self-interaction tends to spread a carrier. The trapped hole's energy is taken from its orbital, as calculated in the same structure without that carrier.", "At a charge of −1, it has 4 O at 2.05 to 2.19 Å, where Sr had 8 O at 2.51 to 2.92 Å (of which 5 O are now 3.51 to 3.84 Å away), and lies 1.1 Å off the site. At a charge of +1, it has 4 O at 1.99 to 2.78 Å, where Sr had 8 O at 2.51 to 2.92 Å (of which 4 O are now 3.36 to 3.79 Å away), and lies 0.8 Å off the site, and 2 O atoms have moved 0.7 to 0.9 Å towards the defect's site, and two O have formed a bond of 1.51 Å.", "At a charge of +1, DD-RSH-CAM leaves a force of 0.9 eV/Å, net of any in the perfect cell, on an atom, so that state might gain up to some tenths of an eV by relaxing. With self-interaction taken out, the study in r²SCAN traps a hole 1.03 eV from the valence-band top, at a charge of 0. Methods can differ by half an eV or more on such a carrier, even on one structure."]}, "run_times": {"this_property": ["Our DFT code, r²SCAN DFPT permittivity and Born charges with their ground state (20 atoms, 36 k-points, 144-point k-mesh for the field's response in a reduced basis): 2.3 min on 16 vCPUs (AMD EPYC).", "Our DFT code, RPA@r²SCAN dielectric matrix at one q-point with its ground state (20 atoms, 2 k-points, 1,176 empty bands, 150 eV screening cutoff): 28 s on 16 vCPUs (AMD EPYC).", "Our DFT code, DD-RSH-CAM single point (20 atoms, 24 k-points): 47 s on 16 vCPUs (AMD EPYC).", "Our DFT code, DD-RSH-CAM's screened stand-in single point with band energies (20 atoms, 24 k-points, bands at 5 k-points): 2.1 min on 16 vCPUs (AMD EPYC).", "Our DFT code, r²SCAN single point (20 atoms, 36 k-points): 15 s on 4 vCPUs (AMD EPYC).", "Our DFT code, HSE06 single point with band energies (20 atoms, 24 k-points, bands at 5 k-points): 1.9 min on 16 vCPUs (AMD EPYC).", "Our DFT code, r²SCAN single point with band energies (20 atoms, 64 k-points, bands at 4 k-points): 21 s on 4 vCPUs (AMD EPYC).", "Our DFT code, r²SCAN DFPT Γ-point phonons, permittivity and Born charges with their ground state (20 atoms, 36 k-points, 144-point k-mesh for the field's response in a reduced basis): 8.5 min on 16 vCPUs (AMD EPYC).", "pydefect, finite-size charge corrections, 19 runs: 2 to 3 s each on 4 vCPUs (AMD EPYC), summing to 47 s.", "Its runs, timed or not, include those on the perfect crystal, and the semilocal search for the defect's structures."]}}